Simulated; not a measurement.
{"formula": "FeRu3", "space_group": "Pmmn", "property": "magnetic ground state among collinear orders", "method": {"name": "r²SCAN", "program": "dft", "known_error": "On metals of V to Ni other than oxides and halides in our tests, it told rightly whether a magnet has a net moment or is an antiferromagnet in 82 of 96, made strong magnets' net moments 14% too large on average, and gave moments to 13 of 22 that have no magnetic order. Its competing phases and elements may have used any of our builds. Put on one zero, their energies agreed within 0.13 meV per atom in nine of ten, but about one magnetic run in fifty ended in another state."}, "notes": ["The moments are spins alone, and a site's is that within a sphere whose radius is about 0.4 of its atom's shortest bond.", "A label such as Ru1 counts that element's sites, in the structure's order.", "r²SCAN puts the magnetic metals Cr, Fe and Co too low in energy beside many of their compounds, so one that has been made can seem unstable, most of all where that element is among its competing phases.", "Plain r²SCAN's moments in the antiferromagnetic metals that we tested were about right where the measured ones are large, but 1 to 2 μB too high where those are about 2 μB or less. Plain r²SCAN also gives moments, small or large, to many metals that have no magnetic order."], "caution": "Some of these results are doubtful; see the notes after them.", "values": {"magnetic_order": "antiferromagnetic", "kind_of_order_is_decided_in_this_method": true, "net_moment_μB_per_formula_unit": 0.0, "site_moments_μB": {"Fe": [2.75, -2.75], "Ru1": [0.39, -0.39], "Ru2": [0.18, -0.18]}, "list_of_orders": [{"order": "the ground state's order (spins opposed in none of the Fe–Fe pairs at 3.73 Å, none at 4.23 Å and all at 4.63 Å)", "energy_meV_per_magnetic_atom": -88}, {"order": "spins opposed in half of the Fe–Fe pairs at 3.73 Å, none at 4.23 Å and 2/3 at 4.63 Å", "energy_meV_per_magnetic_atom": -69}, {"order": "spins opposed in half of the Fe–Fe pairs at 3.73 Å, none at 4.23 Å and 1/3 at 4.63 Å", "energy_meV_per_magnetic_atom": -65}, {"order": "spins opposed in all of the Fe–Fe pairs at 3.73 Å, none at 4.23 Å and 2/3 at 4.63 Å", "energy_meV_per_magnetic_atom": -38}, {"order": "parallel spins", "energy_meV_per_magnetic_atom": 0}]}, "structure": {"origin_choice": 2, "cell": {"a": 4.241, "b": 5.342, "c": 4.631}, "sites": [["Fe", "2a", 0.25, 0.25, 0.1616], ["Ru", "2b", 0.25, 0.75, 0.1585], ["Ru", "4e", 0.25, 0.5022, 0.6665]], "relaxed_in": "r²SCAN", "starting_structure": "a calculated one from the Alexandria database"}, "ground_state": {"method": "r²SCAN", "program": "dft", "energy_above_hull_meV_per_atom": 85}, "notes_on_the_results": {"notes": ["By their coarse meshes of k-points, the list's energies can be several meV off.", "Spins are parallel out to 4.24 Å, and opposed in all of the Fe–Fe pairs at 4.63 Å and in none at 5.34 Å. The spins form (001) layers 1.5 to 3.1 Å apart, two up and two down.", "This is the lowest state found from 12 collinear starts. The list's distances and energies, per Fe, are from rougher runs with fewer k-points, on the structure relaxed from parallel spins. With the two compared states relaxed and with the full k-points, this state lies 95 meV per Fe below parallel spins. The list leaves out further states, from −16.9 up."]}}